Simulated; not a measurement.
{"formula": "Sc4SeS5", "space_group": "C2/m", "property": "orbital make-up of the electronic states", "method": {"name": "r²SCAN, with Löwdin's projections of the states", "program": "our DFT code", "known_error": "In our tests on 61 crystals, our DFT code and VASP agreed within 0.05 eV on a centre and 1 point on a share nine times in ten, but another choice of orbitals often changes a share by 10 to 60% of itself, and typically moves a centre by 0.1 eV, or by 0.3 for an early metal's d and 0.7 for a metal's p."}, "notes": ["Our DFT code projects the states on free atoms' orbitals, made orthogonal by Löwdin's method, and our own script averages over energy, so counts and shares are approximate.", "A shell's centre is the mean energy of the middle 80% of its filled states, over all its element's atoms, and its marks are the means around their 10% and 90% points. Its count includes its share of the bonds, so a formally empty shell has one too.", "Energies are from the valence-band top, and states are counted down to −17 eV. A shell may have gaps between its marks, so its centre is a mean and needn't be a level. Weight in a distant band can pull a mark far out, and the centre too.", "The shares of the highest filled and the lowest empty state are means over any states that are degenerate with them. Those within 0.3 eV can differ, since a flatter band nearby can outweigh that state.", "The rest of the states lies in shells that aren't named, such as most elements' outer s, or in no orbital, as between the atoms. Most metals' empty p shells aren't projected on, so their neighbours' counts and shares take in part of that weight.", "The d shell of Sc is wide enough to take in part of the neighbours' states, so its weight in the filled states can be too high.", "These states are calculated without spin–orbit coupling, which would split Se 4p."], "caution": "The crystal's structure or ground state is in some doubt; see the notes after the results.", "structure": {"cell": {"a": 16.132, "b": 3.732, "c": 7.65, "beta": 105.49}, "sites": [["Sc", "4i", 0.1809, 0, 0.1175], ["Sc", "4i", 0.495, 0, 0.7297], ["Se", "2a", 0, 0, 0], ["S", "2c", 0, 0, 0.5], ["S", "4i", 0.3386, 0, 0.1343], ["S", "4i", 0.3379, 0, 0.674]], "relaxed_in": "r²SCAN", "starting_structure": "a calculated one from the Alexandria database"}, "values": {"filled_shells": {"Sc 3d": {"electrons_per_atom": 1.6, "centre_eV": null, "lower_mark_eV": null, "upper_mark_eV": -1.0}, "Se 4p": {"electrons_per_atom": 4.8, "centre_eV": -3.15, "lower_mark_eV": -4.4, "upper_mark_eV": -1.2}, "S 3p": {"electrons_per_atom": 4.8, "centre_eV": -2.06, "lower_mark_eV": -3.7, "upper_mark_eV": -0.7}}, "shares_within_0.3_eV_of_the_valence_band_top_percent": {"S 3p": 82, "Se 4p": 8, "Sc 3d": 8, "the rest": 2}, "shares_within_0.3_eV_of_the_conduction_band_bottom_percent": {"Sc 3d": 91, "S 3p": 2, "Se 4p": 2, "the rest": 5}, "shares_of_the_highest_filled_state_percent": {"S 3p": 76, "Se 4p": 13, "Sc 3d": 10, "the rest": 1}, "shares_of_the_lowest_empty_state_percent": {"Sc 3d": 94, "S 3p": 1, "the rest": 5}}, "ground_state": {"method": "r²SCAN", "program": "our DFT code", "energy_above_hull_meV_per_atom": 95, "magnetic_order": "none"}, "notes_on_the_results": {"notes": ["Part of Sc 3d lies far down, among the s bands, which pull its lower mark down to −9.0 eV, and can pull its centre too, which comes out at −2.76 eV, so neither is given as a value.", "The remaining notes are on the crystal's structure and ground state.", "In r²SCAN, a gap as narrow as this crystal's is often half the real one, or less."]}, "run_times": {"this_property": ["Our DFT code, r²SCAN single point with density of states (10 atoms, 256 k-points, 1,800-point k-mesh for the density of states): 35 s on 16 vCPUs (AMD EPYC)."]}}